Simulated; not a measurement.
{"formula": "ZnIn2SnO6", "space_group": "R3", "property": "spontaneous polarisation and its reversal", "method": {"name": "r²SCAN, by the Berry phase along a path from a relaxed non-polar structure, at 0 K", "program": "The DFT code, with our own scripts for that structure, the path, the branch and the barrier", "known_error": "In our tests on 22 ferroelectric phases, the polarisation at 0 K was typically 28% from the one measured at finite temperature and usually too high, by half or more in all five with barriers under 5 meV per atom. At worst it was 6.6 times the measured one in SrBi₂Ta₂O₉ and 3.5 times in Sn₂P₂S₆, or 1.9 and 2.3 times other published values, which we took up only after seeing those misses. No measurement tests the barrier or the field."}, "notes": ["The polarisation is the change from the reference, a non-polar structure halfway to the reversed crystal, on the one branch that the Berry phase follows over 7 points of a path from there to the crystal, which are interpolated and not relaxed. It is the charge that this route carries, and one that moves other atoms, or turns whole molecules, can give another size or the opposite sign.", "The reference was relaxed with its symmetry held, and is given with its own axes, origin and order of sites.", "The shifts of the crystal's sites run from the reference to the crystal, and are measured from the mean of the O atoms.", "The ideal field comes from the path's steepest slope of the energy against the polarisation, with the whole crystal turning over at once. Real crystals switch at far lower fields, by moving the walls between domains, if they don't break down first.", "Of four far references that were found, DFT was given only the two that a learned potential, PET-OMat, chose after relaxing each itself. No value here is the potential's.", "Where a cation has a lone pair, as Pb, Bi and Sn can, r²SCAN can greatly overstate the polar distortion, as it did in PbTiO₃ and Sn₂P₂S₆.", "The values leave out spin–orbit coupling.", "The remaining notes are on the crystal's structure and ground state.", "The gap of an oxide of Zn, Cd, In or tetravalent Sn in r²SCAN is often half the real one."], "caution": "Some of these results are doubtful; see the notes after them.", "values": {"spontaneous_polarisation_μC_per_cm2": 91.9, "switching_barrier_upper_bound_meV_per_atom": 144, "polar_well_depth_upper_bound_meV_per_atom": 66.3, "ideal_switching_field_upper_bound_MV_per_cm": 72.1, "its_components_along_the_axes_μC_per_cm2": {"c": -91.9}, "quanta_between_branches_μC_per_cm2": {"c": 190}, "shifts_along_the_polarisation_Å": {"Zn": 0.42, "In1": 1.43, "In2": 0.21, "Sn": 0.24, "O1": 0.11, "O2": -0.11}, "reference_band_gap_eV": 1.75, "reference_energy_above_the_crystal_meV_per_atom": 66.3, "reference_structure": {"space_group": "R-3", "cell": {"a": 5.426, "c": 14.543}, "sites": [["Zn", "3a", 0, 0, 0], ["In", "6c", 0, 0, 0.2907], ["Sn", "3b", 0, 0, 0.5], ["O", "18f", 0.0249, 0.3858, 0.2569]]}}, "structure": {"cell": {"a": 5.398, "c": 14.326}, "sites": [["Zn", "3a", 0, 0, 0], ["In", "3a", 0, 0, 0.2199], ["In", "3a", 0, 0, 0.7235], ["Sn", "3a", 0, 0, 0.5121], ["O", "9b", 0.012, 0.7118, 0.6112], ["O", "9b", 0.0198, 0.3137, 0.1135]], "relaxed_in": "r²SCAN", "starting_structure": "a calculated one from the Alexandria database"}, "ground_state": {"method": "r²SCAN", "program": "dft", "energy_above_hull_meV_per_atom": 40, "magnetic_order": "none"}, "notes_on_the_results": {"notes": ["The path has a hump, 48% of the way from the crystal to the reference. It may be far smaller or absent on a better path, and another route could be easier. Without the hump, the barrier would be the reference's own height.", "The path has a gap at every point that was calculated.", "Another reference, in space group R32, lies 187 meV per atom above the crystal. Its unrelaxed path's barrier is 187 meV per atom. By that route the polarisation would be 98.6 μC/cm² along +c, since other atoms end in other places, and so more or less charge is carried across the crystal.", "The search went on to far references, which take a large shear, or a shift of over 1.2 Å for some atom or 0.56 Å as a root mean square. Their paths' values are printed only for comparison, since a real crystal may well not switch by so long a route.", "A far one, in space group P-1, lies 290 meV per atom above the crystal. It gives no firm polarisation, since it has no gap, or one under 0.15 eV, in r²SCAN (whose gaps are usually too narrow). Followed across the little gap that is left, its path gives a polarisation of 98.6 μC/cm² along +c and a barrier of at most 407 meV per atom, which are too unsure to be given as values.", "A far one, in space group P-1, lies 290 meV per atom above the crystal. It gives no firm polarisation, since it has no gap, or one under 0.15 eV, in r²SCAN (whose gaps are usually too narrow). Followed across the little gap that is left, its path gives a polarisation of 98.6 μC/cm² along +c and a barrier of at most 453 meV per atom, which are too unsure to be given as values."]}, "run_times": {"this_property": ["r²SCAN relaxation, 3 runs (10 atoms): from 7 s (162 k-points, 2 steps) to 13 s (98 k-points, 9 steps) on 4 vCPUs (AMD EPYC), summing to 32 s.", "r²SCAN relaxation, 4 runs (10 atoms): from 7 s (175 k-points, 2 steps) to 12 s (100 k-points, 13 steps) on 16 vCPUs (AMD EPYC), summing to 40 s.", "r²SCAN single point, 2 runs (10 atoms, 7×7×7 k-mesh): 7 to 8 s each on 4 vCPUs (AMD EPYC).", "r²SCAN single point, 2 runs (10 atoms, 294 k-points): 6 to 8 s each on 16 vCPUs (AMD EPYC).", "r²SCAN single point with band energies, 6 runs (10 atoms): from 6 s (98 k-points, bands at 3 k-points) to 16 s (6×6×6 k-mesh, bands at 111 k-points) on 4 vCPUs (AMD EPYC), summing to 67 s.", "r²SCAN single point with band energies, 2 runs (10 atoms, 180 k-points, bands at 484 k-points): 11 to 12 s each on 16 vCPUs (AMD EPYC).", "r²SCAN single point with Berry-phase polarisation, 9 runs (10 atoms): from 15 s (6×6×6 k-mesh) to 71 s (9×9×9 k-mesh) on 4 vCPUs (AMD EPYC), summing to 4.4 min.", "r²SCAN single point with Berry-phase polarisation, 23 runs (10 atoms, 9×9×9 k-mesh): 19 to 54 s each on 16 vCPUs, summing to 15 min.", "The learned potential PET-OMat, screening of polarisation-switching paths (10 atoms, 4 paths): 17 s on 4 vCPUs (AMD EPYC).", "Together these used 4.7 vCPU-hours."]}}